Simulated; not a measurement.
{"formula": "BaPtCuBi2", "space_group": "P2_1/m", "property": "orbital make-up of the electronic states", "method": {"name": "r²SCAN+rVV10, with Löwdin's projections of the states", "program": "our DFT code", "known_error": "In our tests on 61 crystals, our DFT code and VASP agreed within 0.05 eV on a centre and 1 point on a share nine times in ten, but another choice of orbitals often changes a share by 10 to 60% of itself, and typically moves a centre by 0.1 eV, or by 0.3 for an early metal's d and 0.7 for a metal's p."}, "notes": ["Our DFT code projects the states on free atoms' orbitals, made orthogonal by Löwdin's method, and our own script averages over energy, so counts and shares are approximate.", "A shell's centre is the mean energy of the middle 80% of its filled states, over all its element's atoms, and its marks are the means around their 10% and 90% points. Its count includes its share of the bonds, so a formally empty shell has one too.", "Energies are from the Fermi level, and states are counted down to −12 eV, or −17 for Ba 5p, Bi 6s and Bi 6p. A shell may have gaps between its marks, so its centre is a mean and needn't be a level. Weight in a distant band can pull a mark far out, and the centre too.", "Densities of states are of both spins, and are converged to about 5%, except beside narrow peaks and in dips. Those at the Fermi level are averaged over about 0.1 eV, so beside a steep edge they take in its tail.", "The rest of the states lies in shells that aren't named, such as most elements' outer s, or in no orbital, as between the atoms. Most metals' empty p shells aren't projected on, so their neighbours' counts and shares take in part of that weight.", "The empty d shell of Ba is projected on for the shares, and not for the counts.", "The d shell of Ba is wide enough to take in part of the neighbours' states, so its weight at the Fermi level can be too high.", "These states are calculated without spin–orbit coupling, which would split Ba 5p, Bi 6p and Pt 5d."], "values": {"filled_shells": {"Ba 5p": {"electrons_per_atom": 6.0, "centre_eV": -13.72, "lower_mark_eV": -13.9, "upper_mark_eV": -13.0}, "Pt 5d": {"electrons_per_atom": 9.2, "centre_eV": -3.22, "lower_mark_eV": -4.6, "upper_mark_eV": -1.6}, "Cu 3d": {"electrons_per_atom": 9.8, "centre_eV": -2.75, "lower_mark_eV": -3.5, "upper_mark_eV": -2.0}, "Bi 6s": {"electrons_per_atom": 1.8, "centre_eV": -11.1, "lower_mark_eV": -12.7, "upper_mark_eV": -5.7}, "Bi 6p": {"electrons_per_atom": 3.8, "centre_eV": -3.03, "lower_mark_eV": -5.8, "upper_mark_eV": -0.6}}, "states_at_the_fermi_level_per_eV_per_atom": 0.37, "mean_states_per_eV_per_atom_in_ranges_from_the_fermi_level": {"−1.5 to 0 eV": 0.54, "−0.3 to 0 eV": 0.43, "0 to 0.3 eV": 0.3, "0 to 1.5 eV": 0.26}, "shares_at_the_fermi_level_percent": {"Bi 6p": 48, "Pt 5d": 16, "Ba 5d": 16, "Cu 3d": 6, "Bi 6s": 3, "the rest": 10}, "states_at_the_fermi_level_per_eV_per_atom_of_its_element": {"Ba 5d": 0.29, "Pt 5d": 0.3, "Cu 3d": 0.12, "Bi 6s": 0.027, "Bi 6p": 0.45}}, "structure": {"cell": {"a": 4.864, "b": 4.772, "c": 11.034, "beta": 91.35}, "sites": [["Ba", "2e", 0.2354, 0.25, 0.243], ["Pt", "2e", 0.2516, 0.25, 0.6282], ["Cu", "2e", 0.8146, 0.25, 0.9993], ["Bi", "2e", 0.295, 0.25, 0.8789], ["Bi", "2e", 0.7475, 0.25, 0.5016]], "relaxed_in": "r²SCAN+rVV10", "starting_structure": "a calculated one from the Open Quantum Materials Database"}, "ground_state": {"method": "r²SCAN+rVV10", "program": "our DFT code", "energy_above_hull_meV_per_atom": 50, "magnetic_order": "none"}, "notes_on_the_results": {"notes": ["Within 1.5 eV of the Fermi level the density of states, per eV and atom and averaged over about 0.1 eV, is highest (0.66) at −1.15 eV. Within 1.5 eV of the Fermi level it is lowest (0.17) at +1.30 eV."]}, "run_times": {"this_property": ["Our DFT code, r²SCAN+rVV10 single point with density of states, 2 runs (10 atoms, 224 k-points, 1,176-point k-mesh for the density of states): 45 to 51 s each on 16 vCPUs (AMD EPYC).", "Of these, the runs added for the analysis of the shells (methods run: r²SCAN+rVV10) used 14 vCPU-minutes.", "Of these, the runs added for the analysis of the Fermi level (methods run: r²SCAN+rVV10) used 12 vCPU-minutes.", "A calculation may also rest on runs that weren't added for it."]}}